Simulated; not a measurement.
{"subject": "A step of wet etching: the Si–O bond of Si(C₂H₅)(OH)₂–OSiH₃, attacked in water by HF, with 3 further water molecules", "context": "The cluster is a free molecule that stands for one site of a low-k film or a silane's monolayer, with no lattice to hold it. The etchant is met in dilute HF. Clusters and etchants are crossed systematically, so this needn't be a workable etch, and one step's rate isn't a film's etch rate.", "cluster_smiles": "CC[Si:1](O)(O)[O:2][SiH3]", "etchant_smiles": "[FH:3]", "numbered_atoms": "1 is the centre, 2 leaves it, and 3 or an atom like it attacks. Protons on N, O, S and halogens are free to move, so the names are of the starting forms.", "total_charge": 0, "method": {"search": "A learned potential (OrbMol-v2), with a correction for the solvent that we fitted to DFT, searched at random for the complexes, intermediates and saddles, with protons passing directly or by way of the other molecules. It kept only paths on which the named etchant breaks the named bond, though a water may bind the centre too, and which leave the cluster's other bonds whole. So an attack by another of the molecules, on another bond or on a capping group may be faster. Most of that search ran on a quicker network that we taught to copy the potential, which then refined the lowest. All structures are closed shells, so no path by way of radicals, or of the solid's own electrons and holes, was searched.", "structures_and_vibrations": "B3LYP-D4 in PySCF, in a C-PCM continuum of water with SMD's radii (but at least 2 Å for metals), then converged the lowest candidates, followed each saddle downhill to both its ends by relaxations in short steps, and gave the vibrations, by differences of its forces. Its basis is def2-SVP on H to F, and def2-TZVP on heavier atoms without the main groups' f functions, with diffuse functions on N, chalcogens and halogens. Every structure, vibration and energy here is from DFT or beyond. ", "energies": "Final energies are single points by PySCF, in the def2-TZVPD basis with density fitting, in SMD's continuum of water at 25 °C, with SMD18's radii for Br and I and at least 2 Å for each metal. Elements past Kr have def2's scalar-relativistic core potentials, and there is no other relativity, no spin–orbit coupling and no counterpoise correction. The second continuum is C-PCM, with 1.2 times the van der Waals radii (1.32 Å for H, and at least 2.4 Å for metals) and no surface tensions. The values in a vacuum are on the same structures. There most ions with two or more negative charges don't bind their last electrons, which only the basis holds in. CCSD(T) is a composite estimate of its basis limit in a vacuum, with ωB97M-V's solvation energy added: Hartree–Fock in quadruple zeta, MP2's correlation extrapolated from triple and quadruple zeta (both by PySCF), and Psi4's DLPNO-CCSD(T) less its local MP2 in triple zeta, with its normal cut-offs, but for a tight one on pairs and looser ones on triples. The bases are jun-cc-pV(n+d)Z for H, B to F and Al to Cl, cc-pwCVnZ for the d block, and aug-cc-pwCVnZ less its highest diffuse shell for the heavier p block, with core potentials from Cu on. The d block's outer cores and the heavier p block's d shells are correlated, and other cores are frozen. On 14 small reactions of ours, the local approximation was 0.014 eV (0.6% of their mean size) from canonical CCSD(T) on average, and at most 0.04 eV (3%), and bound every complex a little too weakly.", "charges_and_bond_orders": "Charges, Wiberg's bond orders (both in intrinsic atomic orbitals) and frontier levels are ωB97M-V's in SMD. Atoms are numbered by their lines in that point's own structure, and angles are in degrees.", "free_energies": "A free energy adds to each method's energy the zero-point and thermal terms of a rigid rotor and harmonic oscillator, with Grimme's free-rotor entropy for soft modes, at 1 mol/L. Each state is the lowest arrangement that was found for it, with no symmetry number or entropy of conformers, so values are for one bond. Changes of conformer and of hydrogen bonds, the moves of protons away from an intermediate's centre or within the reactants' and products' complexes, and a metal's uptake of water are all taken to be fast.", "barriers_and_rates": "The barrier is the largest rise in free energy along the path, from the separate reactants, their complex, or any intermediate that is reached before that rise's top. B3LYP-D4, with estimated thermal terms, judges which minima off the path are so reached. But where such a minimum seemed deep enough to raise the barrier, and its way in lay within about 30 kJ/mol of that top, ωB97M-V at 25 °C settles it for all methods. Every method's barrier is along the path that is lowest by ωB97M-V, which needn't be its own lowest. Rates are Eyring's, with no tunnelling or recrossing. The continuum is that of pure water at 25 °C at every temperature, which is a rough stand-in for a hot or concentrated bath, and its own entropy is counted in the energy. Bringing molecules together costs a gas's entropy here, so a barrier from the separate reactants probably grows too fast with temperature, by roughly 15 kJ/mol in 100 K, and these rates give no reliable activation energy."}, "known_errors": "These calculations missed their check against measurements, in every method. On 31 measured rates of molecules in water, ωB97M-V's barriers are 13 kJ/mol (17%) off on average, which is over a hundredfold in rate. It orders 49 of 53 clearly different pairs of molecules' rates rightly, but its differences are about as far off as the measured ones are large. Against 19 etch rates of Si, Ge and their compounds, each taken as one site's barrier, it's 27 kJ/mol (30%) off, and orders only 16 of 21 clear pairs rightly, so it doesn't predict selectivities. Its 22 activation energies are 30 kJ/mol (51%) too low on average. No molecule tested an oxidation, fluoride's attack on Si, or any bond of Si or Ge but Si–O, and nothing tested HfO₂, ZrO₂, a low-k film or any III–V compound but AlN. For Si–O bonds, ωB97M-V's barriers are 13 kJ/mol (19%) too high on average for four methylsiloxanes with H₃O⁺ and OH⁻, but 30 (30%) too low against six etch rates of silica. In our own tests, three new searches in place of the one, with an earlier and less thorough way of following them up, moved 102 barriers by 4 kJ/mol (6%) on average, 13 of them by over 10, and by at most 26. Converging and vibrating the structures again in a triple-zeta basis on every atom moved 21 smaller cases' barriers by 1.2 kJ/mol (1.4%) on average, and by at most 4. The forces leave out the grid's response. Adding it, on a finer grid, moved 34 structures' free energies by 0.3 kJ/mol on average (0.4% of a typical barrier), and by at most 3.", "separate_reactants": {"about": "The zero of every level is the cluster alone at 1 mol/L, and the etchant together with its waters at 1 mol/L, each in the continuum.", "cluster": {"centre": "Si3", "centre's_charge": 1.85, "centre's_neighbours": [{"atoms": "Si3–O6", "group": "O(Si), which leaves", "length_ang": 1.635, "bond_order": 0.72, "charge": -1.02, "hydrogen_bonds_accepted": 0}, {"atoms": "Si3–C2", "group": "CH₂(C)", "length_ang": 1.848, "bond_order": 0.78, "charge": -0.75, "angle_from_the_leaving_atom": 112}, {"atoms": "Si3–O4", "group": "OH", "length_ang": 1.654, "bond_order": 0.74, "charge": -0.92, "hydrogen_bonds_accepted": 0, "angle_from_the_leaving_atom": 104}, {"atoms": "Si3–O5", "group": "OH", "length_ang": 1.647, "bond_order": 0.76, "charge": -0.91, "hydrogen_bonds_accepted": 0, "angle_from_the_leaving_atom": 110}], "highest_filled_eV": -10.546, "lowest_empty_eV": 0.772}, "etchant_with_its_waters": {"molecules": "HF + 3 H₂O", "highest_filled_eV": -11.694}}, "mechanism": "associative: the centre takes a new group, and the bond breaks afterwards", "lowest_path_found": [{"point": "the reactants' complex", "molecules": "Si₂C₂H₁₀O₃ + HF + 3 H₂O", "free_energy_at_25_C_kJ_per_mol": {"ωB97M-V": 22.1, "PBE0-D3(BJ)": 15.9, "r²SCAN-D4": 15.5, "LC-ωPBE-D3(BJ)": 21.9, "ωB97M-V in C-PCM": 23.1}, "energy_without_thermal_terms_by_ωB97M-V_kJ_per_mol": -36.3, "centre": "Si3", "centre's_charge": 1.83, "centre's_neighbours": [{"atoms": "Si3–O6", "group": "O(Si), which leaves", "length_ang": 1.636, "bond_order": 0.74, "charge": -1.01, "hydrogen_bonds_accepted": 0}, {"atoms": "Si3–C2", "group": "CH₂(C)", "length_ang": 1.845, "bond_order": 0.8, "charge": -0.74, "angle_from_the_leaving_atom": 110}, {"atoms": "Si3–O4", "group": "OH", "length_ang": 1.666, "bond_order": 0.7, "charge": -0.88, "hydrogen_bonds_accepted": 1, "angle_from_the_leaving_atom": 108}, {"atoms": "Si3–O5", "group": "OH", "length_ang": 1.639, "bond_order": 0.77, "charge": -0.91, "hydrogen_bonds_accepted": 1, "angle_from_the_leaving_atom": 111}]}, {"point": "saddle 1", "what": "Between the two ends of its descents, Si3–F8 forms and H22 moves from F8 to O9.", "unstable_mode_per_cm": "152i", "that_mode_mostly_changes": ["Si3–F8", "F8–H22"], "free_energy_at_25_C_kJ_per_mol": {"ωB97M-V": 64.2, "PBE0-D3(BJ)": 66.8, "r²SCAN-D4": 59.1, "LC-ωPBE-D3(BJ)": 68.0, "ωB97M-V in C-PCM": 73.2}, "energy_without_thermal_terms_by_ωB97M-V_kJ_per_mol": 1.9, "note": "By ωB97M-V, with the thermal terms, it lies under a neighbouring minimum, and so is no barrier from that side.", "centre": "Si3", "centre's_charge": 1.8, "centre's_neighbours": [{"atoms": "Si3–O6", "group": "O(Si), which leaves", "length_ang": 1.704, "bond_order": 0.61, "charge": -1.04, "hydrogen_bonds_accepted": 0}, {"atoms": "Si3–C2", "group": "CH₂(C)", "length_ang": 1.869, "bond_order": 0.76, "charge": -0.72, "angle_from_the_leaving_atom": 100}, {"atoms": "Si3–O4", "group": "OH", "length_ang": 1.667, "bond_order": 0.73, "charge": -0.91, "hydrogen_bonds_accepted": 0, "angle_from_the_leaving_atom": 96}, {"atoms": "Si3–O5", "group": "OH", "length_ang": 1.685, "bond_order": 0.69, "charge": -0.87, "hydrogen_bonds_accepted": 1, "angle_from_the_leaving_atom": 95}, {"atoms": "Si3–F8", "group": "F", "length_ang": 2.129, "bond_order": 0.24, "charge": -0.64, "hydrogen_bonds_accepted": 1, "angle_from_the_leaving_atom": 173}], "other_changing_bonds": [{"atoms": "F8–H22", "length_ang": 1.327, "bond_order": 0.26}, {"atoms": "O9–H22", "length_ang": 1.072, "bond_order": 0.57}], "other_imaginary_modes_counted_as_real_per_cm": ["68i"]}, {"point": "intermediate 1", "what": "an adduct", "molecules": "Si₂C₂H₁₀O₃F⁻ + H₃O⁺ + 2 H₂O", "free_energy_at_25_C_kJ_per_mol": {"ωB97M-V": 70.1, "PBE0-D3(BJ)": 69.1, "r²SCAN-D4": 61.7, "LC-ωPBE-D3(BJ)": 72.7, "ωB97M-V in C-PCM": 75.8}, "energy_without_thermal_terms_by_ωB97M-V_kJ_per_mol": -6.5, "centre": "Si3", "centre's_charge": 1.8, "centre's_neighbours": [{"atoms": "Si3–O6", "group": "O(Si), which leaves", "length_ang": 1.812, "bond_order": 0.49, "charge": -0.99, "hydrogen_bonds_accepted": 1}, {"atoms": "Si3–C2", "group": "CH₂(C)", "length_ang": 1.884, "bond_order": 0.75, "charge": -0.72, "angle_from_the_leaving_atom": 97}, {"atoms": "Si3–O4", "group": "OH", "length_ang": 1.697, "bond_order": 0.68, "charge": -0.87, "hydrogen_bonds_accepted": 1, "angle_from_the_leaving_atom": 88}, {"atoms": "Si3–O5", "group": "OH", "length_ang": 1.702, "bond_order": 0.67, "charge": -0.87, "hydrogen_bonds_accepted": 1, "angle_from_the_leaving_atom": 88}, {"atoms": "Si3–F8", "group": "F", "length_ang": 1.777, "bond_order": 0.45, "charge": -0.68, "hydrogen_bonds_accepted": 0, "angle_from_the_leaving_atom": 172}]}, {"point": "saddle 2", "what": "Between the two ends of its descents, H23 moves from O9 to O6.", "unstable_mode_per_cm": "540i", "that_mode_mostly_changes": ["O6–H23", "O9–H23"], "free_energy_at_25_C_kJ_per_mol": {"ωB97M-V": 50.5, "PBE0-D3(BJ)": 52.3, "r²SCAN-D4": 45.2, "LC-ωPBE-D3(BJ)": 52.3, "ωB97M-V in C-PCM": 55.0}, "energy_without_thermal_terms_by_ωB97M-V_kJ_per_mol": -8.5, "note": "By ωB97M-V, with the thermal terms, it lies under a neighbouring minimum, and so is no barrier from that side.", "centre": "Si3", "centre's_charge": 1.82, "centre's_neighbours": [{"atoms": "Si3–O6", "group": "O(Si), which leaves", "length_ang": 1.883, "bond_order": 0.41, "charge": -0.93, "hydrogen_bonds_accepted": 1}, {"atoms": "Si3–C2", "group": "CH₂(C)", "length_ang": 1.876, "bond_order": 0.75, "charge": -0.73, "angle_from_the_leaving_atom": 92}, {"atoms": "Si3–O4", "group": "OH", "length_ang": 1.695, "bond_order": 0.68, "charge": -0.88, "hydrogen_bonds_accepted": 1, "angle_from_the_leaving_atom": 87}, {"atoms": "Si3–O5", "group": "OH", "length_ang": 1.68, "bond_order": 0.71, "charge": -0.89, "hydrogen_bonds_accepted": 0, "angle_from_the_leaving_atom": 85}, {"atoms": "Si3–F8", "group": "F", "length_ang": 1.743, "bond_order": 0.48, "charge": -0.66, "hydrogen_bonds_accepted": 0, "angle_from_the_leaving_atom": 173}], "other_changing_bonds": [{"atoms": "O6–H23", "length_ang": 1.226, "bond_order": 0.4}, {"atoms": "O9–H23", "length_ang": 1.189, "bond_order": 0.44}], "other_imaginary_modes_counted_as_real_per_cm": ["55i"]}, {"point": "intermediate 2", "what": "an adduct", "molecules": "Si₂C₂H₁₁O₃F + 3 H₂O", "free_energy_at_25_C_kJ_per_mol": {"ωB97M-V": 46.5, "PBE0-D3(BJ)": 52.4, "r²SCAN-D4": 48.0, "LC-ωPBE-D3(BJ)": 50.8, "ωB97M-V in C-PCM": 45.5}, "energy_without_thermal_terms_by_ωB97M-V_kJ_per_mol": -19.3, "centre": "Si3", "centre's_charge": 1.83, "centre's_neighbours": [{"atoms": "Si3–O6", "group": "OH(Si), which leaves", "length_ang": 2.011, "bond_order": 0.31, "charge": -0.85, "hydrogen_bonds_accepted": 0}, {"atoms": "Si3–C2", "group": "CH₂(C)", "length_ang": 1.868, "bond_order": 0.77, "charge": -0.73, "angle_from_the_leaving_atom": 89}, {"atoms": "Si3–O4", "group": "OH", "length_ang": 1.679, "bond_order": 0.7, "charge": -0.87, "hydrogen_bonds_accepted": 1, "angle_from_the_leaving_atom": 84}, {"atoms": "Si3–O5", "group": "OH", "length_ang": 1.669, "bond_order": 0.71, "charge": -0.89, "hydrogen_bonds_accepted": 0, "angle_from_the_leaving_atom": 81}, {"atoms": "Si3–F8", "group": "F", "length_ang": 1.704, "bond_order": 0.52, "charge": -0.64, "hydrogen_bonds_accepted": 0, "angle_from_the_leaving_atom": 173}]}, {"point": "saddle 3", "what": "Between the two ends of its descents, Si3–O6 breaks.", "unstable_mode_per_cm": "117i", "that_mode_mostly_changes": ["Si3–O6"], "free_energy_at_25_C_kJ_per_mol": {"ωB97M-V": 44.9, "PBE0-D3(BJ)": 52.6, "r²SCAN-D4": 48.0, "LC-ωPBE-D3(BJ)": 52.3, "ωB97M-V in C-PCM": 43.4}, "energy_without_thermal_terms_by_ωB97M-V_kJ_per_mol": -16.4, "note": "By ωB97M-V, with the thermal terms, it lies under a neighbouring minimum, and so is no barrier from that side.", "centre": "Si3", "centre's_charge": 1.86, "centre's_neighbours": [{"atoms": "Si3–O6", "group": "OH(Si), which leaves", "length_ang": 2.333, "bond_order": 0.17, "charge": -0.88, "hydrogen_bonds_accepted": 0}, {"atoms": "Si3–C2", "group": "CH₂(C)", "length_ang": 1.857, "bond_order": 0.79, "charge": -0.73, "angle_from_the_leaving_atom": 83}, {"atoms": "Si3–O4", "group": "OH", "length_ang": 1.664, "bond_order": 0.72, "charge": -0.87, "hydrogen_bonds_accepted": 1, "angle_from_the_leaving_atom": 80}, {"atoms": "Si3–O5", "group": "OH", "length_ang": 1.654, "bond_order": 0.74, "charge": -0.89, "hydrogen_bonds_accepted": 0, "angle_from_the_leaving_atom": 77}, {"atoms": "Si3–F8", "group": "F", "length_ang": 1.666, "bond_order": 0.57, "charge": -0.62, "hydrogen_bonds_accepted": 0, "angle_from_the_leaving_atom": 174}]}, {"point": "the products' complex", "molecules": "SiC₂H₇O₂F + SiH₄O + 3 H₂O", "free_energy_at_25_C_kJ_per_mol": {"ωB97M-V": 12.5, "PBE0-D3(BJ)": 9.6, "r²SCAN-D4": 8.5, "LC-ωPBE-D3(BJ)": 16.8, "ωB97M-V in C-PCM": 11.4}, "energy_without_thermal_terms_by_ωB97M-V_kJ_per_mol": -48.7, "centre": "Si3", "centre's_charge": 1.88, "centre's_neighbours": [{"atoms": "Si3–O6", "group": "OH(Si), which leaves", "length_ang": 3.563, "bond_order": 0, "charge": -0.9, "hydrogen_bonds_accepted": 1}, {"atoms": "Si3–C2", "group": "CH₂(C)", "length_ang": 1.845, "bond_order": 0.79, "charge": -0.75}, {"atoms": "Si3–O4", "group": "OH", "length_ang": 1.629, "bond_order": 0.8, "charge": -0.93, "hydrogen_bonds_accepted": 0}, {"atoms": "Si3–O5", "group": "OH", "length_ang": 1.643, "bond_order": 0.75, "charge": -0.91, "hydrogen_bonds_accepted": 1}, {"atoms": "Si3–F8", "group": "F", "length_ang": 1.626, "bond_order": 0.61, "charge": -0.59, "hydrogen_bonds_accepted": 0}]}], "barrier": {"at_25_C_kJ_per_mol": {"ωB97M-V": 70.1, "PBE0-D3(BJ)": 69.1, "r²SCAN-D4": 61.7, "LC-ωPBE-D3(BJ)": 72.7, "ωB97M-V in C-PCM": 75.8}, "range_over_the_methods_kJ_per_mol": 14.1, "that_range_as_percent_of_ωB97M-V's_barrier": 20, "by_ωB97M-V_it_runs": "from the separate reactants to intermediate 1", "its_parts_by_ωB97M-V_kJ_per_mol": {"energy_in_a_vacuum": -19.8, "the_continuum": 13.4, "zero_point_energy": 18.9, "thermal_enthalpy": -4.5, "minus_T_times_entropy": 62.2}, "the_same_rise_by_the_structures'_B3LYP-D4_kJ_per_mol": 76.9}, "rates": [{"celsius": 25, "barrier_by_ωB97M-V_kJ_per_mol": 70.1, "log10_of_the_rate_per_second_with_1_mol_per_L_of_etchant": {"ωB97M-V": 0.5, "PBE0-D3(BJ)": 0.7, "r²SCAN-D4": 2.0, "LC-ωPBE-D3(BJ)": 0.1, "ωB97M-V in C-PCM": -0.5}, "log10_of_the_dilute_rate_constant_from_the_separate_reactants_by_ωB97M-V_L_per_mol_s": 0.5}, {"celsius": 80, "barrier_by_ωB97M-V_kJ_per_mol": 81.5, "log10_of_the_rate_per_second_with_1_mol_per_L_of_etchant": {"ωB97M-V": 0.8, "PBE0-D3(BJ)": 1.0, "r²SCAN-D4": 2.1, "LC-ωPBE-D3(BJ)": 0.4, "ωB97M-V in C-PCM": 0.0}}], "net_reaction": {"about": "That bond's reaction with the neutral reagent, between separate molecules in the continuum with no explicit water, each at 1 mol/L but for water, which is pure. Against eight measured equilibria, ωB97M-V's net reactions are 28 kJ/mol (109%) too favourable for the four in which HF replaces a borate's OH, and 6 (47%) off on average for the rest. Against the NBS tables (Wagman et al., J. Phys. Chem. Ref. Data 11, Suppl. 2, 1982), ωB97M-V in SMD hydrates a lone HF 14 kJ/mol (43%) too weakly, and a water 4 kJ/mol (16%) too strongly, which by itself makes the side with HF too high.", "smiles": "CC[Si](O)(O)O[SiH3] + F >> CC[Si](O)(O)F + O[SiH3]", "free_energy_at_25_C_kJ_per_mol": {"ωB97M-V": -31.9, "PBE0-D3(BJ)": -30.0, "r²SCAN-D4": -34.6, "LC-ωPBE-D3(BJ)": -28.8, "CCSD(T)": -29.9, "ωB97M-V in C-PCM": -28.5}, "energy_without_thermal_terms_by_ωB97M-V_kJ_per_mol": -26.8}, "other_saddles_or_held_points": {"about": "These are the structures' own B3LYP-D4 energies, with no thermal terms, above the reactants' complex. None is on the paths above.", "list": [{"between": ["intermediate 1", "an adduct"], "is_a_saddle": true, "energy_kJ_per_mol": 51.6, "changing_bonds_ang": ["O–H 1.21", "O–H 1.20"]}, {"between": ["the reactants' complex", "an adduct"], "is_a_saddle": true, "energy_kJ_per_mol": 72.7, "changing_bonds_ang": ["Si–F 2.34", "O–H 1.45", "O–H 1.06"]}, {"between": ["the reactants' complex", "the products' complex"], "is_a_saddle": true, "energy_kJ_per_mol": 77.0, "changing_bonds_ang": ["Si–F 2.34", "O–H 1.37", "O–H 1.02", "O–H 1.09"]}]}, "starts_in_the_search": 9839, "series": ["Si(OH)₂R–OSiH₃, in which what changes is the group R on the centre", "Si(C₂H₅)(OH)₂–OSiH₃ with each etchant"], "structures_ang": {"the separate cluster": ["C 0.124 -1.518 -1.472", "C 1.119 -0.383 -1.182", "Si 0.474 0.916 -0.036", "O -0.852 1.711 -0.622", "O 1.714 1.959 0.257", "O -0.049 0.277 1.375", "Si -1.311 -0.297 2.260", "H -0.164 -2.048 -0.550", "H -0.801 -1.138 -1.935", "H 0.556 -2.263 -2.159", "H 2.049 -0.786 -0.744", "H 1.422 0.115 -2.121", "H -0.787 2.138 -1.489", "H 1.558 2.733 0.820", "H -1.802 0.764 3.173", "H -0.834 -1.451 3.057", "H -2.413 -0.728 1.367"], "the reactants' complex": ["C 1.412 -2.240 1.694", "C 2.086 -1.404 0.593", "Si 1.004 -0.127 -0.184", "O 0.455 0.999 0.915", "O -0.353 -0.823 -0.783", "O 1.821 0.662 -1.361", "Si 1.921 1.981 -2.343", "F -3.336 1.936 -0.033", "O -2.139 0.869 1.728", "O -2.223 -1.750 1.063", "O -2.057 0.729 -2.116", "H 1.027 -1.603 2.507", "H 0.561 -2.816 1.297", "H 2.119 -2.956 2.140", "H 2.467 -2.057 -0.212", "H 2.971 -0.879 0.996", "H 1.094 1.539 1.405", "H -0.988 -0.252 -1.307", "H 2.996 1.735 -3.331", "H 0.631 2.191 -3.047", "H 2.241 3.185 -1.539", "H -1.526 -1.577 0.388", "H -1.181 1.005 1.517", "H -2.263 -0.110 1.603", "H -1.803 -2.339 1.708", "H -2.817 1.470 0.761", "H -1.574 1.396 -2.629", "H -2.546 1.236 -1.430"], "saddle 1": ["C -1.547 -0.444 -0.693", "C -0.128 -0.104 -1.177", "Si 1.211 -0.607 0.025", "O 2.808 -0.423 -0.414", "O 0.821 -0.620 1.664", "O 1.167 -2.300 -0.164", "Si 1.901 -3.439 -1.072", "F 1.443 1.469 0.441", "O -0.457 2.716 1.205", "O -1.137 0.851 2.850", "O -2.223 3.033 -0.703", "H -1.806 0.112 0.221", "H -2.304 -0.196 -1.457", "H -1.653 -1.517 -0.464", "H -0.059 0.966 -1.423", "H 0.081 -0.653 -2.113", "H 3.105 0.498 -0.359", "H 0.744 -1.528 1.998", "H 2.004 -3.020 -2.496", "H 3.271 -3.737 -0.577", "H 1.098 -4.687 -1.004", "H 0.397 2.188 0.828", "H -1.125 2.832 0.455", "H -0.857 2.066 1.881", "H -1.994 0.440 2.659", "H -0.461 0.243 2.452", "H -1.928 3.661 -1.383", "H -2.370 2.200 -1.180"], "intermediate 1": ["C 0.395 -2.691 -1.972", "C 0.123 -2.395 -0.487", "Si 0.722 -0.698 0.069", "O 0.929 -0.391 1.726", "O 1.141 0.471 -1.095", "O -0.907 0.087 0.181", "Si -2.366 -0.276 -0.486", "F 2.410 -1.252 0.019", "O 0.467 1.844 3.164", "O -0.828 2.476 1.055", "O 0.865 3.136 -0.739", "H -0.145 -1.993 -2.631", "H 0.081 -3.712 -2.246", "H 1.467 -2.600 -2.210", "H 0.651 -3.137 0.136", "H -0.948 -2.545 -0.270", "H 1.798 -0.695 2.026", "H 0.640 0.963 2.737", "H -3.066 -1.345 0.272", "H -2.233 -0.709 -1.899", "H -3.195 0.954 -0.436", "H 2.051 0.346 -1.404", "H -0.342 2.379 1.953", "H 0.476 3.550 -1.525", "H -0.905 1.497 0.718", "H -0.175 2.896 0.383", "H 0.989 2.177 -0.971", "H -0.095 1.661 3.932"], "saddle 2": ["C -1.010 -2.155 -0.288", "C -1.468 -0.690 -0.332", "Si -0.501 0.408 -1.506", "O -0.406 2.060 -1.139", "O 0.400 -0.240 -2.768", "O 1.073 0.193 -0.494", "Si 2.562 -0.288 -1.057", "F -1.836 0.712 -2.584", "O 0.954 0.684 1.866", "O -0.289 -1.306 3.141", "O -0.504 2.843 1.482", "H -1.594 -2.740 0.443", "H -1.126 -2.649 -1.267", "H 0.051 -2.239 -0.005", "H -1.382 -0.249 0.676", "H -2.537 -0.641 -0.594", "H -1.093 2.569 -1.595", "H -0.062 -0.259 -3.618", "H 3.464 -0.218 0.122", "H 2.555 -1.684 -1.550", "H 3.087 0.622 -2.100", "H -0.475 2.657 0.509", "H 1.005 0.418 0.708", "H 0.454 -0.038 2.347", "H -0.615 -1.949 2.490", "H -1.084 -1.014 3.614", "H 0.397 1.519 1.894", "H -0.022 3.675 1.602"], "intermediate 2": ["C -0.492 -0.188 -3.182", "C -1.396 0.144 -1.983", "Si -1.188 -1.017 -0.534", "O -1.628 -0.468 0.989", "O -0.187 -2.348 -0.652", "O 0.566 -0.119 -0.131", "Si 2.055 -0.858 0.115", "F -2.615 -1.922 -0.746", "O -0.097 -0.116 3.229", "O 0.528 2.412 0.248", "O 1.054 2.328 2.887", "H -0.643 0.525 -4.009", "H -0.695 -1.197 -3.575", "H 0.574 -0.153 -2.905", "H -1.195 1.173 -1.639", "H -2.453 0.124 -2.294", "H -2.519 -0.740 1.258", "H -0.639 -3.191 -0.795", "H 1.979 -1.838 1.217", "H 2.969 0.245 0.498", "H 2.538 -1.489 -1.130", "H 0.521 0.898 -0.002", "H 0.515 -0.865 3.293", "H -0.616 -0.275 2.403", "H 0.711 2.480 1.226", "H -0.362 2.776 0.121", "H 0.702 1.416 3.061", "H 2.010 2.264 3.031"], "saddle 3": ["C -0.315 -0.278 -3.225", "C -1.290 0.041 -2.081", "Si -1.231 -1.152 -0.659", "O -1.669 -0.564 0.835", "O -0.079 -2.339 -0.661", "O 0.714 0.016 -0.114", "Si 2.195 -0.666 0.190", "F -2.569 -2.103 -0.940", "O -0.220 -0.262 3.157", "O 0.413 2.578 0.371", "O 0.530 2.361 3.070", "H -0.414 0.450 -4.046", "H -0.497 -1.279 -3.647", "H 0.730 -0.252 -2.879", "H -1.107 1.057 -1.696", "H -2.327 0.036 -2.459", "H -2.546 -0.848 1.138", "H -0.405 -3.245 -0.762", "H 2.110 -1.652 1.293", "H 3.116 0.426 0.596", "H 2.728 -1.321 -1.026", "H 0.588 1.001 0.044", "H -0.674 -0.407 2.293", "H 0.503 -0.907 3.176", "H 0.434 2.588 1.364", "H -0.477 2.877 0.128", "H 0.319 1.395 3.154", "H 1.441 2.451 3.386"], "the products' complex": ["C -0.684 1.669 2.952", "C -0.013 2.005 1.610", "Si -0.909 1.395 0.117", "O -0.082 1.781 -1.232", "O -1.312 -0.197 0.164", "O 0.881 -1.675 0.380", "Si 1.853 -1.801 1.716", "F -2.366 2.113 0.045", "O -2.413 -1.227 -2.190", "O -0.221 -0.025 -3.236", "O 1.824 -1.444 -2.073", "H -1.698 2.097 3.017", "H -0.102 2.066 3.798", "H -0.775 0.580 3.093", "H 1.007 1.582 1.572", "H 0.115 3.096 1.500", "H -0.144 1.192 -2.029", "H -0.543 -0.822 0.280", "H 2.844 -0.697 1.758", "H 2.578 -3.097 1.724", "H 0.955 -1.718 2.890", "H -2.390 -2.196 -2.167", "H -0.276 0.210 -4.175", "H -2.128 -0.942 -1.292", "H 1.140 -0.929 -2.567", "H -1.054 -0.518 -3.015", "H 2.624 -0.897 -2.105", "H 1.287 -1.599 -0.537"]}, "run_times": ["search by a learned potential (OrbMol-v2) plus a model of solvation (28 atoms): 613 s on 32 vCPUs (AMD EPYC).", "convergence of saddles, with the descents to their ends, by B3LYP-D4 in C-PCM water, in PySCF, 7 runs (28 atoms): 549 to 2,241 s each on 8 vCPUs (AMD EPYC, Intel Xeon).", "relaxation of the lowest candidates by B3LYP-D4 in C-PCM water, in PySCF, 4 runs (28 atoms): 406 to 957 s each on 8 vCPUs (AMD EPYC).", "vibrations by B3LYP-D4 in C-PCM water, in PySCF, 8 runs (17 to 28 atoms): 206 to 1,302 s each on 16 vCPUs (AMD EPYC, Intel Xeon).", "def2-TZVPD single points in PySCF, in four functionals in SMD water, and in ωB97M-V also in C-PCM and a vacuum, 15 runs (2 to 28 atoms): 11 to 1,207 s each on 4 vCPUs (AMD EPYC, Intel Xeon).", "search by a learned potential (OrbMol-v2) plus a model of solvation, 3 runs (11 to 17 atoms): 30 to 238 s each on 16 vCPUs (AMD EPYC, Intel Xeon).", "relaxation of the lowest candidates by B3LYP-D4 in C-PCM water, in PySCF, 5 runs (2 to 17 atoms): 12 to 190 s each on 4 vCPUs (AMD EPYC, Intel Xeon).", "vibrations by B3LYP-D4 in C-PCM water, in PySCF, 4 runs (2 to 13 atoms): 7 to 164 s each on 4 vCPUs (AMD EPYC).", "search by a learned potential (OrbMol-v2) plus a model of solvation, 2 runs (2 to 6 atoms): 11 to 18 s each on 4 vCPUs (AMD EPYC)."]}